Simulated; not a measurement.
{"formula": "LaY3Sc4O12", "space_group": "Pm", "property": "orbital make-up of the electronic states", "method": {"name": "r²SCAN, with Löwdin's projections of the states", "program": "our DFT code", "known_error": "In our tests on 61 crystals, our DFT code and VASP agreed within 0.05 eV on a centre and 1 point on a share nine times in ten, but another choice of orbitals often changes a share by 10 to 60% of itself, and typically moves a centre by 0.1 eV, or by 0.3 for an early metal's d and 0.7 for a metal's p."}, "notes": ["Our DFT code projects the states on free atoms' orbitals, made orthogonal by Löwdin's method, and our own script averages over energy, so counts and shares are approximate.", "A shell's centre is the mean energy of the middle 80% of its filled states, over all its element's atoms, and its marks are the means around their 10% and 90% points. Its count includes its share of the bonds, so a formally empty shell has one too.", "What a shell has below the lowest energy that is counted, as in the 2s bands of N, O and F, is left out, so its count can be short.", "Energies are from the valence-band top, and states are counted down to −12 eV. A shell may have gaps between its marks, so its centre is a mean and needn't be a level. Weight in a distant band can pull a mark far out, and the centre too.", "The shares of the highest filled and the lowest empty state are means over any states that are degenerate with them. Those within 0.3 eV can differ, since a flatter band nearby can outweigh that state.", "The rest of the states lies in shells that aren't named, such as most elements' outer s, or in no orbital, as between the atoms. Most metals' empty p shells aren't projected on, so their neighbours' counts and shares take in part of that weight.", "The d shells of La, Y and Sc are wide enough to take in part of the neighbours' states, so their weight in the filled states can be too high.", "The f shell of La is empty in the free atom, so its count is mixed in from other states, and its weight in the filled states depends much on the projection.", "r²SCAN puts the empty f levels of La too low, so their share of the lowest empty states can be too high.", "The remaining notes are on the crystal's structure and ground state.", "The gap in r²SCAN is typically 20 to 30% too narrow, by our tests."], "values": {"filled_shells": {"La 5d": {"electrons_per_atom": 1.2, "centre_eV": -2.19, "lower_mark_eV": -3.2, "upper_mark_eV": -0.8}, "La 4f": {"electrons_per_atom": 0.2, "centre_eV": -1.25, "lower_mark_eV": -2.7, "upper_mark_eV": -0.3}, "Y 4d": {"electrons_per_atom": 1.2, "centre_eV": -2.18, "lower_mark_eV": -3.2, "upper_mark_eV": -0.9}, "Sc 3d": {"electrons_per_atom": 1.2, "centre_eV": -2.22, "lower_mark_eV": -3.2, "upper_mark_eV": -1.0}, "O 2p": {"electrons_per_atom": 4.9, "centre_eV": -1.62, "lower_mark_eV": -3.0, "upper_mark_eV": -0.4}}, "shares_within_0.3_eV_of_the_valence_band_top_percent": {"O 2p": 93, "Sc 3d": 2, "Y 4d": 1, "La 5d": 1, "La 4f": 1, "the rest": 3}, "shares_within_0.3_eV_of_the_conduction_band_bottom_percent": {"Sc 3d": 62, "La 4f": 15, "Y 4d": 9, "O 2p": 6, "La 5d": 6, "the rest": 2}, "shares_of_the_highest_filled_state_percent": {"O 2p": 97, "Y 4d": 1, "the rest": 2}, "shares_of_the_lowest_empty_state_percent": {"Sc 3d": 74, "La 4f": 12, "La 5d": 5, "O 2p": 4, "Y 4d": 4, "the rest": 1}}, "structure": {"cell": {"a": 5.485, "b": 7.959, "c": 5.741, "beta": 90.03}, "sites": [["La", "1a", -0.0026, 0, -0.0031], ["Y", "1a", 0.4645, 0, 0.5071], ["Y", "1b", 0.5029, 0.5, 0.3874], ["Y", "1b", 0.9655, 0.5, 0.8802], ["Sc", "2c", 0.4833, 0.255, 0.9462], ["Sc", "2c", 0.9872, 0.2538, 0.4437], ["O", "1a", 0.5825, 0, 0.8931], ["O", "1a", 0.8588, 0, 0.4116], ["O", "1b", 0.115, 0.5, 0.5], ["O", "1b", 0.3539, 0.5, 0.0059], ["O", "2c", 0.1847, 0.1944, 0.7431], ["O", "2c", 0.3008, 0.1888, 0.2579], ["O", "2c", 0.6844, 0.3206, 0.645], ["O", "2c", 0.7941, 0.3178, 0.139]], "relaxed_in": "r²SCAN", "starting_structure": "a calculated one from the Materials Project"}, "ground_state": {"method": "r²SCAN", "program": "our DFT code", "energy_above_hull_meV_per_atom": 20, "magnetic_order": "none"}, "run_times": {"this_property": ["Our DFT code, r²SCAN single point with density of states (20 atoms, 100 k-points, 700-point k-mesh for the density of states): 59 s on 16 vCPUs (AMD EPYC)."]}}